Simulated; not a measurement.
{"formula": "KNiCl3", "space_group": "P6_3cm", "property": "orbital make-up of the electronic states", "method": {"name": "r²SCAN+U (U = 2.4 eV on Ni), with Löwdin's projections of the states", "program": "our DFT code", "known_error": "In our tests on eleven compounds of Cr to Ni, VASP's U, which acts on other orbitals than our DFT code's, gave the d states 1 to 9 points more of the valence edge, in one made the lowest empty state another band's, and moved the d states' centre up by up to 0.4 eV and the anion's p down by up to 0.6 in the five where those were compared, while another choice of orbitals often changes a share by 10 to 60% of itself."}, "notes": ["Our DFT code projects the states on free atoms' orbitals, made orthogonal by Löwdin's method, and our own script averages over energy, so counts and shares are approximate.", "A shell's centre is the mean energy of the middle 80% of its filled states, over all its element's atoms, and its marks are the means around their 10% and 90% points. Its count includes its share of the bonds, so a formally empty shell has one too.", "Energies are from the valence-band top, and states are counted down to −12 eV, or −17 for K 3p and Cl 3p. A shell may have gaps between its marks, so its centre is a mean and needn't be a level. Weight in a distant band can pull a mark far out, and the centre too.", "The U lowers the filled states of the shell that it acts on and raises the empty ones, so these figures depend on its size.", "The shares of the highest filled and the lowest empty state are means over any states that are degenerate with them. Those within 0.3 eV can differ, since a flatter band nearby can outweigh that state.", "The rest of the states lies in shells that aren't named, such as most elements' outer s, or in no orbital, as between the atoms. Most metals' empty p shells aren't projected on, so their neighbours' counts and shares take in part of that weight.", "The remaining notes are on the crystal's structure and ground state.", "In our tests on five chlorides and bromides, the gap in r²SCAN with a U was up to 1.5 eV too narrow.", "r²SCAN+U can choose the wrong magnetic order, or give one to a crystal that really has none."], "caution": "The crystal's structure or ground state is in some doubt; see the notes after the results.", "structure": {"cell": {"a": 11.813, "c": 5.988}, "sites": [["K", "6c", 0.3355, 0, 0], ["Ni", "2a", 0, 0, 0.1587], ["Ni", "4b", "1/3", "2/3", 0.3157], ["Cl", "6c", 0.1604, 0, 0.4058], ["Cl", "12d", 0.1737, 0.5056, 0.5677]], "relaxed_in": "r²SCAN+U (U = 2.4 eV on Ni)", "starting_structure": "a measured one from the Crystallography Open Database"}, "values": {"filled_shells": {"K 3p": {"electrons_per_atom": 6.0, "centre_eV": -11.81, "lower_mark_eV": -11.9, "upper_mark_eV": -11.8}, "Ni 3d": {"electrons_per_atom": 8.3, "centre_eV": -2.92, "lower_mark_eV": -4.8, "upper_mark_eV": -1.1}, "Cl 3p": {"electrons_per_atom": 5.6, "centre_eV": -1.67, "lower_mark_eV": -3.8, "upper_mark_eV": -0.4}}, "shares_within_0.3_eV_of_the_valence_band_top_percent": {"Cl 3p": 85, "Ni 3d": 14, "the rest": 1}, "shares_within_0.3_eV_of_the_conduction_band_bottom_percent": {"Ni 3d": 81, "Cl 3p": 16, "the rest": 3}, "shares_of_the_highest_filled_state_percent": {"Cl 3p": 84, "Ni 3d": 15, "the rest": 1}, "shares_of_the_lowest_empty_state_percent": {"Ni 3d": 82, "Cl 3p": 14, "the rest": 4}}, "ground_state": {"method": "r²SCAN+U", "program": "our DFT code", "energy_above_hull_meV_per_atom": 0, "magnetic_order": "antiferromagnetic"}, "notes_on_the_results": {"notes": ["The highest energy at which K 3p holds most of the states is −11.72 eV, and the next band begins 6.85 eV above that.", "The remaining notes are on the crystal's structure and ground state.", "In rougher runs, whose k-points may differ, another magnetic order has nearly the lowest one's energy, and a gap in r²SCAN+U that is about 0.3 eV narrower."]}, "run_times": {"this_property": ["Our DFT code, r²SCAN+U single point with density of states (30 atoms, 45 k-points, 360-point k-mesh for the density of states, spin-polarised): 7.7 min on 16 vCPUs (AMD EPYC)."]}}